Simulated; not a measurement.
{"formula": "C5H9Cl2N3", "space_group": "P2_1/c", "property": "Bader charges", "method": {"name": "r²SCAN+rVV10, with Bader's analysis of the density", "program": "our DFT code", "known_error": "In our tests on over 100 crystals, our DFT code's and VASP's mean charges of an element differed by 0.01 e in the median, and by about 0.3 e at most, in perchlorates, where our DFT code's match a calculation with all the electrons."}, "notes": ["Sites are numbered by element in the order of the structure's list, and are given only where an element's atoms differ by 0.05 e or more.", "A Bader charge is not an oxidation state: in a salt it's usually smaller, and in an alloy it also counts how the atoms share the space.", "Our own script averages the atoms' charges, and gives any maximum of the density on a bond between two like atoms of a non-metal or metalloid to those atoms.", "The remaining notes are on the crystal's structure and ground state.", "In a crystal of molecules, the gap in r²SCAN+rVV10 was typically 35 to 45% narrower than by G₀W₀ in our tests."], "values": {"mean_charges_e": {"C": 0.3, "H": 0.34, "N": -1.02, "Cl": -0.76}, "charges_of_unlike_sites_e": {"C1": 0.0, "C2": 1.03, "C3": 0.03, "C4": 0.03, "C5": 0.43, "H1": 0.14, "H2": 0.5, "H3": 0.52, "H4": 0.11, "H5": 0.11, "H6": 0.51, "H7": 0.16, "H8": 0.51, "H9": 0.5, "N1": -1.36, "N2": -0.89, "N3": -0.8}, "mean_basin_volumes_Å3": {"C": 9.9, "H": 4.1, "N": 12.3, "Cl": 34.3}}, "structure": {"cell": {"a": 7.164, "b": 8.573, "c": 13.986, "beta": 116.74}, "sites": [["C", "4e", -0.0006, 0.2134, 0.1014], ["C", "4e", 0.0558, 0.0216, 0.6602], ["C", "4e", 0.1206, 0.3229, 0.1757], ["C", "4e", 0.1871, 0.7562, 0.4868], ["C", "4e", 0.246, 0.5904, 0.9978], ["H", "4e", 0.0495, 0.0927, 0.1128], ["H", "4e", 0.1386, 0.7117, 0.2018], ["H", "4e", 0.1755, 0.132, 0.4364], ["H", "4e", 0.2628, 0.2114, 0.7446], ["H", "4e", 0.2832, 0.6706, 0.5448], ["H", "4e", 0.3409, -0.0008, 0.8717], ["H", "4e", 0.3873, 0.5443, 0.0628], ["H", "4e", 0.4141, 0.6792, 0.3463], ["H", "4e", 0.4614, 0.5208, 0.2886], ["N", "4e", 0.1238, 0.0162, 0.4261], ["N", "4e", 0.1563, 0.5982, 0.2271], ["N", "4e", 0.3552, 0.5714, 0.3134], ["Cl", "4e", 0.2742, 0.1483, 0.9629], ["Cl", "4e", 0.3516, 0.5725, 0.7677]], "relaxed_in": "r²SCAN+rVV10", "starting_structure": "a measured one from the Crystallography Open Database"}, "ground_state": {"method": "r²SCAN+rVV10", "program": "our DFT code", "energy_above_hull_meV_per_atom": 229, "magnetic_order": "none"}, "notes_on_the_results": {"notes": ["The remaining notes are on the crystal's structure and ground state.", "Another structure of this formula, a measured one (COD 2220627) in space group P2_1/c too, made of separate Cl and C₅H₉N₃ groups whose atoms are bonded differently, lies 76 meV per atom below the crystal."]}, "run_times": {"this_property": ["Our DFT code, r²SCAN+rVV10 single point with Bader charges (76 atoms, 75 k-points): 1.8 min on 16 vCPUs (Intel Xeon)."]}}